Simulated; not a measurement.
{"formula": "MnO", "space_group": "R-3m", "property": "the elastic constants, and the bulk, shear and Young's moduli", "method": {"name": "small strains, starting from the crystal as relaxed in rVV10", "program": "VASP 6.6.1", "run_in": "rVV10", "as_run": ["VASP strained the relaxed crystal, in rVV10."], "by_quantity": ["elastic constant C₁₁, elastic constant C₁₂, elastic constant C₁₃, elastic constant C₃₃, elastic constant C₄₄, elastic constant C₆₆: rVV10; in the listed cell's axes, as a mean over any domains of the calculated R-3m structure"], "in_general": "The cell is strained slightly along each independent direction, its atoms are relaxed, and the elastic constants are read from the stresses, in the ground state's own method and magnetic order. The moduli are Hill's means for a dense polycrystal at 0 K. They say how a perfect crystal gives at first, and nothing of when it yields or breaks. Our DFT code, VASP or ABINIT gives the forces and stresses, and our own scripts fit the constants to them. Outside our DFT code they also relax the atoms, and they correct VASP's stress for its cutoff."}, "notes": ["VASP strained the relaxed crystal, in rVV10."], "values": {"bulk_modulus_in_GPa": 150, "shear_modulus_in_GPa": 45, "Young's_modulus_in_GPa": 122}, "structure": {"cell": {"a": 3.195, "c": 7.458}, "sites": [["Mn", "3a", 0, 0, 0], ["O", "3b", 0, 0, 0.5]], "relaxed_in": "rVV10", "starting_structure": "a measured one from the Crystallography Open Database"}, "notes_on_the_results": {"notes": ["Elastic constants in GPa (atoms relaxed under strains of about 1%, x along a and y in the plane of a and b): C₁₁ = 243, C₁₂ = 131, C₁₃ = 105, C₃₃ = 195, C₄₄ = 34.3, C₁₄ = 12.4.", "A polycrystal, by Hill's mean: bulk modulus 150 GPa, shear modulus 44.5 GPa, Young's modulus 122 GPa, Poisson's ratio 0.36."]}, "run_times": {"this_calculation": ["The learned potential PET-OMat, finite-difference Hessian to precondition DFT's relaxation, 5 runs (4 atoms): 2 s each on 4 vCPUs (AMD EPYC), summing to 10 s.", "VASP, rVV10 relaxation in a fixed cell for the elastic constants, 5 runs (4 atoms, 1,323 k-points, spin-polarised, 1 step): 94 s to 2.8 min each on 16 vCPUs, summing to 10 min.", "Together these used 2.7 vCPU-hours."]}}